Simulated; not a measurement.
{"formula": "Ba3CaSn2", "space_group": "Ibam", "property": "relaxed structure and formation energy", "method": {"name": "r²SCAN", "program": "dft", "known_error": "On alloys and other crystals with few anions or none in our tests, it missed measured formation enthalpies by 0.05 eV per atom and volumes by 1.5% on average. Its competing phases and elements may have used one too. Put on one zero, their energies agreed within 0.13 meV per atom in nine of ten, but about one magnetic run in fifty ended in another state."}, "notes": ["A learned potential took the relaxation's first steps, and DFT finished it. No distortion of lower symmetry was looked for, except any that an order of spins or orbitals brings, so the crystal may be unstable against one.", "The values with spin–orbit coupling rest on a further run, with no atom moved. All the others leave it out.", "The hull is built from a list of measured and predicted phases of these elements, in the same method. Most of those were relaxed by a learned potential and then loosely by DFT, which in a few left the potential's cell as it was.", "A label such as Ba1 counts that element's sites, in the structure's order.", "The formation energy is relative to bcc Ba, fcc Ca and grey Sn.", "Our list of phases has no other structure of this formula, so none was compared."], "caution": "Some of these results are doubtful; see the notes after them.", "values": {"formation_energy_eV_per_atom": -0.739, "energy_above_hull_meV_per_atom": 58, "cohesive_energy_eV_per_atom": 3.19, "band_gap_eV": 0.31, "gap_is_direct": true, "least_direct_gap_eV": 0.31, "density_g_per_cm3": 4.44, "volume_Å3_per_atom": 42.94, "magnetic_order": "none", "formation_energy_with_spin_orbit_eV_per_atom": -0.741, "band_gap_with_spin_orbit_eV": 0.24, "least_direct_gap_with_spin_orbit_eV": 0.24, "dimensions_of_bonding": 3, "is_polar": false, "nearest_neighbours_Å": {"Ca–Sn": 3.29, "Ba–Sn": 3.47}, "neighbours": {"Ba1": "4 Sn at 3.51 Å, 6 Ba (2 at 3.78 and 4 at 4.32 Å) and 2 Ca at 3.97 Å", "Ba2": "4 Sn (1 at 3.47, 1 at 3.68 and 2 at 3.95 Å), 2 Ca at 4.05 Å and 6 Ba (2 at 4.32, 2 at 4.45 and 2 at 4.59 Å) [1 more Sn at 4.59 Å]", "Ca": "4 Sn at 3.29 Å, 2 Ca at 3.78 Å and 6 Ba (2 at 3.97 and 4 at 4.05 Å)", "Sn": "2 Ca at 3.29 Å and 6 Ba at 3.47 to 3.95 Å [1 more Ba at 4.59 Å]"}, "lowest_mixture_of_other_formulas": [{"formula": "Ba2Sn", "space_group": "Pnma", "share_of_atoms": 0.5, "formation_energy_eV_per_atom": -0.769, "structure_is_from": "the Materials Project"}, {"formula": "BaCaSn", "space_group": "Pnma", "share_of_atoms": 0.5, "formation_energy_eV_per_atom": -0.826, "structure_is_from": "the Materials Project"}], "energy_above_that_mixture_meV_per_atom": 58}, "structure": {"cell": {"a": 7.947, "b": 17.17, "c": 7.553}, "sites": [["Ba", "4a", 0, 0, 0.25], ["Ba", "8j", 0.2141, 0.3167, 0], ["Ca", "4b", 0.5, 0, 0.25], ["Sn", "8j", 0.2264, 0.6164, 0]], "relaxed_in": "r²SCAN", "before_relaxation": {"source": "a calculated one from the Alexandria database", "space_group": "Ibam", "cell": {"a": 7.927, "b": 17.283, "c": 7.571}, "sites": [["Ba", "4a", 0, 0, 0.25], ["Ba", "8j", 0.2155, 0.317, 0], ["Ca", "4b", 0.5, 0, 0.25], ["Sn", "8j", 0.2272, 0.6173, 0]]}}, "notes_on_the_results": {"notes": ["With a gap as narrow as this crystal's, r²SCAN can put the wrong valley lowest, as it does in Ge.", "No moments survive from a start with parallel spins.", "The band gap is direct, at Γ.", "Spin–orbit coupling changes the gap by at most a third, and on average narrows the direct gaps by under a third of the least one, so the bands are taken not to be inverted by it.", "In r²SCAN, a gap as narrow as this crystal's is often half the real one, or less."]}, "run_times": {"relaxation_and_ground_state": ["The learned potential PET-MAD, first guess at the structure, which DFT may not use (12 atoms): 10 s on 4 vCPUs (AMD EPYC).", "r²SCAN single point, 4 runs (12 atoms): from 14 s (32 k-points, light settings) to 30 s (3×3×3 k-mesh, spin-polarised) on 4 vCPUs (AMD EPYC), summing to 86 s.", "r²SCAN relaxation, 2 runs (12 atoms): 9 s (75 k-points, 2 steps) and 20 s (36 k-points, 6 steps) on 16 vCPUs (AMD EPYC).", "r²SCAN single point with band energies (12 atoms, 48 k-points, bands at 62 k-points): 13 s on 16 vCPUs (AMD EPYC).", "r²SCAN single point with band energies (12 atoms, 48 k-points, bands at 4 k-points): 18 s on 4 vCPUs (AMD EPYC).", "r²SCAN+SOC single point with band energies, 2 runs (12 atoms, 32 k-points): 21 s (bands at 9 k-points) and 26 s (with a search for the band edges over many further k-points) on 16 vCPUs (AMD EPYC).", "Together these used 31 vCPU-minutes."]}}